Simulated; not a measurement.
{"formula": "YWN3", "space_group": "C2/c", "property": "point defect", "of": {"defect": "Y on W's site"}, "method": {"name": "r²SCAN supercell at one k-point, searched from several starting structures in PBEsol, relaxed in VASP, given its energies by single points in our DFT code, corrected for its size, and set against HSE06's band edges", "program": "VASP 6.6.1 for the supercells' structures, with our DFT code for their energies, our DFT code for the band edges and the permittivity, and pydefect 0.10.1 for the correction", "known_error": "This sort of defect wasn't checked systematically, but donors' levels deeper than 0.1 eV were 0.4 eV from measured ones on average, and anion vacancies' 0.6 eV; formation energies were 0.5 eV off for Schottky and Frenkel pairs, nearly all in halides, and a like calculation of neutral oxygen vacancies was 0.8 eV off. All those tests but the oxygen vacancies' had VASP's energies for the supercells, and not our DFT code's. The cells weren't relaxed again in our DFT code, which would usually change the energies only slightly. A capture's relaxation and emission peak are more sensitive to that."}, "notes": ["Charges from +3 to −3 were calculated, in a supercell of 60 atoms whose images lie 9.5 Å apart. There, at one mean-value k-point, away from Γ, VASP relaxed 29 defect structures with PBEsol, and then, with r²SCAN, the best at each charge that the defect held. A relaxation stops, often at its first step in the second functional, once it is predicted to gain under 4 meV more in the first or 8 meV in the second, and that gain is counted. One that runs out of steps may have up to 50 meV left. The size correction (after Kumagai and Oba) uses a static permittivity of 13.3 to 17.0 by axis.", "The remaining notes are on the crystal's structure and ground state.", "The gap in r²SCAN is typically 20 to 30% too narrow, by our tests."], "caution": "Some of these results are doubtful; see the notes after them.", "values": {"host_band_gap_eV": 3.38, "stable_charges": null, "transition_levels": [{"charges": "+3/+2", "above_valence_band_eV": null, "below_conduction_band_eV": null}, {"charges": "+2/+1", "above_valence_band_eV": null, "below_conduction_band_eV": null}, {"charges": "+1/-3", "above_valence_band_eV": null, "below_conduction_band_eV": null}], "formation_energy_with_fermi_level_at_valence_band_top_eV": {"+3": null, "+2": null, "+1": null, "0": null, "-2": 9.1, "-3": 10.9}, "formation_energy_with_fermi_level_in_mid_gap_eV": null, "growth_for_these_energies": {"favours_the_defect": "most", "chemical_potentials_from_elements_at_0_K_eV": {"Y": -2.89, "W": -0.07}, "in_equilibrium_with": ["N₂ gas at 1000 K and 1 bar", "solid YN from the Materials Project"]}, "opposite_growth": {"chemical_potentials_from_elements_at_0_K_eV": {"Y": -2.95, "W": 0.0}, "in_equilibrium_with": ["N₂ gas at 1000 K and 1 bar", "elemental W"], "adds_to_formation_energy_eV": 0.13}, "unpaired_electrons": {"+3": null, "+2": null, "+1": null, "-3": 0}}, "structure": {"cell": {"a": 10.997, "b": 9.484, "c": 6.237, "beta": 111.24}, "sites": [["Y", "4e", 0, 0.0893, 0.25], ["Y", "4e", 0, 0.7059, 0.25], ["W", "8f", 0.2091, 0.4093, 0.2321], ["N", "8f", 0.1112, 0.1097, 0.6535], ["N", "8f", 0.133, 0.2417, 0.154], ["N", "8f", 0.143, 0.5011, 0.4436]], "relaxed_in": "r²SCAN", "starting_structure": "a calculated one from the Materials Project"}, "ground_state": {"method": "r²SCAN", "program": "our DFT code", "energy_above_hull_meV_per_atom": 14, "magnetic_order": "none"}, "notes_on_the_results": {"notes": ["Aligned by the mean electrostatic potential, HSE06's valence-band top lies 0.44 eV below r²SCAN's, and its conduction-band bottom 0.25 eV above r²SCAN's, whose gap is 2.69 eV with the supercell's settings. These values leave out spin–orbit coupling, which narrows the ground state's gap by 0.02 eV. Unless it is said below, a deep level stays put while those edges move, so its depth changes by that edge's shift.", "The formation energies and levels are from single points in our DFT code with r²SCAN, at the same k-point, on the structures that VASP relaxed: the perfect cell's and the defect's at charges of +3, +2, +1, 0, −1, −2 and −3. The elements' energies are our DFT code's too, as the chemical potentials are. The structures, the spins, the orbitals that decide which states count and the relaxation that follows a capture are VASP's. So are r²SCAN's own gap and band edges above.", "At a charge of −3, it has 4 N at 2.10 to 2.24 Å, where W had 4 N at 1.78 to 1.93 Å. At a charge of +1, it has 5 N at 2.15 to 2.43 Å, where W had 4 N at 1.78 to 1.93 Å, and lies 0.7 Å off the site, and one N atom has moved 1.4 Å off its site, and two N have formed a bond of 1.23 Å. At a charge of +2, with one unpaired electron and 70% of the atoms' spin on two N, it has 5 N at 2.13 to 2.51 Å, where W had 4 N at 1.78 to 1.93 Å, and lies 0.9 Å off the site, and one N atom has moved 1.4 Å off its site, and two N have formed a bond of 1.19 Å. At a charge of +3, it has 4 N at 2.13 to 2.47 Å, where W had 4 N at 1.78 to 1.93 Å (of which 1 N is now 2.79 Å away), and lies 1.2 Å off the site, and one N atom has moved 1.4 Å off its site, and two N have formed a bond of 1.13 Å.", "With the Fermi level at the valence-band top, the formation energy is 8.01 eV at a charge of −1. By these runs that charge is never stable.", "N₂ is taken as no richer than at 1000 K and 1 bar, and all else is at 0 K. The supercell's shape and volume were held, and the strain around this Y reaches its images, so the formation energies may be too high or too low.", "This Y has no valence electron left to give once the defect's charge is −3, so at +1 and +3 the further holes are on the host's atoms. Only the nearest neighbours are listed, so longer bonds may be left out. Where Y has a partly filled d shell, its levels are less sure, since r²SCAN misplaces such a shell. HSE06 often makes so wide a gap too narrow, by a few tenths of an eV or, in the widest, by over 2 eV, so levels may lie further from one edge or both than is given, and one just inside the true gap may be missed. The edges' error also passes into the formation energies of charged states, and of those with a shallow or localised carrier.", "With two or more holes, this defect may have a lower structure than the search found, since the atoms around it can then bond or move in more ways than were tried. So the values that this is likeliest to change aren't given, and the others are for the structures that were found.", "The remaining notes are on the crystal's structure and ground state.", "The crystal lies 14 meV per atom above another structure of this formula, one from our own calculations in space group Pnma."]}, "run_times": {"this_property": ["Our DFT code, r²SCAN single point, 9 runs: from 11 s (20 atoms, 36 k-points) to 92 s (60 atoms, 1 k-point, spin-polarised, charged cell) on 4 vCPUs (Intel Xeon), summing to 6.5 min.", "Our DFT code, HSE06 single point with band energies (20 atoms, 36 k-points, bands at 7 k-points): 3.3 min on 16 vCPUs (AMD EPYC).", "Our DFT code, r²SCAN single point with band energies (20 atoms, 75 k-points, bands at 4 k-points): 19 s on 4 vCPUs (Intel Xeon Platinum 8488C).", "Our DFT code, r²SCAN DFPT Γ-point phonons, permittivity and Born charges with their ground state (20 atoms, 48 k-points, further k-points of its own for the field's response): 5 s on one H100 GPU.", "pydefect, finite-size charge corrections, 34 runs: 2 to 4 s each on 4 vCPUs, summing to 90 s.", "Its runs, timed or not, include those on the perfect crystal, and any on an element, but not those behind its hull of competing phases."]}}